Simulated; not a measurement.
{"formula": "Rb2TcI4Br2", "space_group": "I4/mmm", "property": "magnetic ground state among collinear orders", "method": {"name": "r²SCAN+rVV10", "program": "dft", "known_error": "On insulators without a U in our tests, it told rightly whether a magnet has a net moment or is an antiferromagnet in 124 of 135, missed measured ordered moments by 0.4 μB on average, and gave an order to 9 of 22 that really have none. Its competing phases and elements may have used any of our builds. Put on one zero, their energies agreed within 0.13 meV per atom in nine of ten, but about one magnetic run in fifty ended in another state."}, "notes": ["The moments are spins alone, and a site's is that within a sphere whose radius is about 0.4 of its atom's shortest bond. That holds only a third to three quarters of a 4d or 5d ion's spin.", "The values with spin–orbit coupling rest on a further run, with no atom moved and the spins started along c. All the others leave it out.", "Without a U, the gap in r²SCAN+rVV10 of a compound with moments on an open d shell can be several times too narrow.", "With spin–orbit coupling a gap in r²SCAN+rVV10 is usually too narrow, so it needn't be nearer the real one than the gap without."], "caution": "Some of these results are doubtful; see the notes after them.", "structure": {"cell": {"a": 7.909, "c": 10.614}, "sites": [["Rb", "4d", 0, 0.5, 0.25], ["Tc", "2a", 0, 0, 0], ["I", "8h", 0.2452, 0.2452, 0], ["Br", "4e", 0, 0, 0.2367]], "relaxed_in": "r²SCAN+rVV10", "starting_structure": "a calculated one, made by putting other elements into a structure from the Materials Project or the Crystallography Open Database and relaxing it with the learned potential PET-OMat"}, "values": {"magnetic_order": "antiferromagnetic", "kind_of_order_is_decided_in_this_method": true, "net_moment_μB_per_formula_unit": 0.0, "site_moments_μB": {"Tc": [2.2, -2.2], "Br": [0.04, -0.04]}, "with_spin_orbit": {"sizes_of_spin_moments_μB": {"Tc": 2.2}}, "without_it_on_the_same_k_points": {"sizes_of_spin_moments_μB": {"Tc": 2.21}}, "list_of_orders": [{"order": "the ground state's order (spins opposed in half of the Tc–Tc pairs at 7.71 Å)", "energy_meV_per_magnetic_atom": -14.7}, {"order": "spins opposed in all of the Tc–Tc pairs at 7.71 Å", "energy_meV_per_magnetic_atom": -12.0}, {"order": "parallel spins", "energy_meV_per_magnetic_atom": 0}, {"order": "no moments", "energy_meV_per_magnetic_atom": 1438}]}, "ground_state": {"method": "r²SCAN+rVV10", "program": "dft", "energy_above_hull_meV_per_atom": 7}, "notes_on_the_results": {"notes": ["By their coarse meshes of k-points, the list's energies can be several meV off.", "Spins are opposed in half of the Tc–Tc pairs at 7.71 Å and in all at 7.91 Å. The spins form alternating (110) layers, 5.6 Å apart. With its spins parallel, the net moment is 3.00 μB per formula unit, which counts the spin outside the spheres too.", "This is the lowest state found from four collinear starts. The list's distances and energies, per Tc, are from rougher runs with fewer k-points, on the structure relaxed from parallel spins. With the two compared states relaxed and with the full k-points, this state lies 14.4 meV per Tc below parallel spins. In the list, the state at +1438 is a metal."]}}